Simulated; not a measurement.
{"formula": "Zr2Si", "space_group": "I4/mcm", "property": "core-level binding energy in X-ray photoemission", "of": {"line": "Si 2p3/2"}, "method": {"name": "HSE06 without the valence electrons' spin–orbit coupling, with a core electron lifted to the Fermi level on one atom in a supercell of 24 atoms, and the valence electrons relaxed (ΔSCF)", "program": "dft", "known_error": "In our tests without moments, this calculation in HSE06 missed 25 measured lines of B to Ti by 0.45 eV on average, mostly on the low side."}, "notes": ["The energies are the calculation's own, with no measured line to set their scale. In the supercell, the DFT code's search for a lower state of the electrons was off. Satellites, vibrations and surfaces are left out."], "structure": {"cell": {"a": 6.628, "c": 5.298}, "sites": [["Zr", "8h", 0.1575, 0.6575, 0], ["Si", "4a", 0, 0, 0.25]], "relaxed_in": "r²SCAN", "starting_structure": "a measured one from the Crystallography Open Database"}, "values": {"binding_energy_from_the_fermi_level_eV": 98.3, "counted_from": "the Fermi level"}, "ground_state": {"method": "r²SCAN", "program": "dft", "energy_above_hull_meV_per_atom": 0, "magnetic_order": "none"}, "notes_on_the_results": {"notes": ["The same calculation in plain r²SCAN gives 99.96 eV. Part of that difference is the core's own, and alike in all of the element's crystals."]}, "run_times": {"this_property": ["HSE06 single point (6 atoms, 300 k-points): 15 min on 16 vCPUs (AMD EPYC).", "HSE06 ΔSCF core-level binding energy from a ground state and a spin-polarised core-hole run (24 atoms, 75 k-points): 16 min on 16 vCPUs (AMD EPYC).", "r²SCAN single point (6 atoms, 300 k-points): 7 s on 4 vCPUs (AMD EPYC).", "r²SCAN ΔSCF core-level binding energy from a ground state and a spin-polarised core-hole run (24 atoms, 75 k-points): 32 s on 16 vCPUs (AMD EPYC).", "Together these used 8.4 vCPU-hours."]}}